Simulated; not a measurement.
{"formula": "Y4GeSiS2", "space_group": "I-4m2", "property": "band gap", "method": {"name": "HSE06, without phonons or spin–orbit coupling", "program": "dft", "known_error": "In our tests HSE06 closed several narrow gaps, of up to 0.3 eV, and an optical one of 0.75 eV. A zero can also be false where the real crystal has a lower symmetry."}, "notes": ["The calculation keeps the crystal's symmetry, so it could miss a gap that needs orbitals or charges to order, or atoms to pair."], "structure": {"cell": {"a": 5.714, "c": 11.461}, "sites": [["Y", "4e", 0, 0, 0.2506], ["Y", "4f", 0, 0.5, 0.4996], ["Ge", "2a", 0, 0, 0], ["Si", "2c", 0, 0.5, 0.25], ["S", "2b", 0, 0, 0.5], ["S", "2d", 0, 0.5, 0.75]], "relaxed_in": "r²SCAN", "starting_structure": "a calculated one from the Alexandria database"}, "values": {"band_gap_eV": 0.0}, "ground_state": {"method": "r²SCAN", "program": "dft", "energy_above_hull_meV_per_atom": 10, "band_gap_eV": 0.0, "magnetic_order": "none"}, "notes_on_the_results": {"notes": ["The valence and conduction bands overlap, by at least 0.62 eV."]}, "run_times": {"this_property": ["HSE06 single point with band energies (8 atoms, 75 k-points, bands at 10 k-points): 18 s on 16 vCPUs (AMD EPYC)."]}}